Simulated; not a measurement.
{"formula": "Rb2CuCl4", "space_group": "Cmce", "property": "lattice thermal conductivity", "of": {"temperature_K": 300}, "method": {"name": "the phonons' Boltzmann equation with three-phonon, four-phonon and isotope scattering but none by spins, and wave-like tunnelling between branches, on forces from r²SCAN+rVV10", "program": "The DFT code, phono3py 4.13 and FourPhonon 1.3, with our own scripts for the force constants", "known_error": "In our test of r²SCAN near 300 K on 7 crystals with such strongly damped phonons, it was typically a factor of 1.4 from the measured value, and mostly too low. None of those was a metal or a magnet, or held hydrogen."}, "notes": ["The conductivity is a mean over directions, for the perfect lattice as it is at 0 K, whether or not that survives to this temperature.", "The force constants were fitted to the forces in 100 randomly displaced supercells, with Born charges found by perturbation theory with PBEsol+U, on the crystal as relaxed in that, with a U of 7 eV on Cu.", "The forces are those of the ferromagnetic state that was calculated, at 0 K. Heat that the spins carry is left out, and so is their scattering of phonons. That scattering would lower the lattice's part, above all where the spins are disordered. In our test at 300 K, MnF₂, MnO and MnTe, and NiO and Fe₂O₃ with a U, came out at 0.7 to 1.4 times their measured conductivities, but Cr₂O₃ at 3.4 times.", "The strongest bonds set the cubic forces' share, which says little of a loosely held atom.", "The carriers' medians are weighted by the heat that each mode carries, and that of the free path needn't be the product of the other two. These medians follow whichever modes still carry the heat, so more scattering can raise them.", "Branches are counted from the lowest at each wavevector.", "The phonons' mesh has 486 wavevectors, and a listed mode's share of the heat is that of all its equivalent wavevectors together. The modes nearest Γ also stand for the longer waves that the mesh misses, so their shares, and those of the lowest frequencies, depend on the mesh. The four-phonon rates are sampled at random, so the lifetime and share of a mode that is scattered mostly that way can be far off.", "Tunnelling between branches is in the conductivity, and is left out of the shares of the heat and of the medians.", "An element's sites are numbered in the order in which the structure lists them.", "The heat capacity and the diffusivity too are the vibrations' alone.", "Wavevectors q are in the reciprocal axes of the conventional cell.", "The remaining notes are on the crystal's structure and ground state.", "Without a U, the gap in r²SCAN+rVV10 of a compound with moments on an open d shell can be several times too narrow.", "r²SCAN+rVV10 can choose the wrong magnetic order, or give one to a crystal that really has none."], "caution": "Some of these results are doubtful; see the notes after them.", "values": {"conductivity_W_per_m_K": 0.75, "conductivity_by_axis_W_per_m_K": {"a": 0.64, "b": 0.81, "c": 0.81}, "isotopically_pure_conductivity_W_per_m_K": 0.75, "conductivity_in_100_nm_grains_W_per_m_K": 0.63, "conductivity_by_axis_within_one_100_nm_grain_W_per_m_K": {"a": 0.5, "b": 0.7, "c": 0.7}, "frequency_below_which_heat_is_carried_in_100_nm_grains_cm-1": {"50%": 31, "90%": 95}, "percent_of_heat_by_the_lowest_three_branches_in_100_nm_grains": 75, "lattice_thermal_diffusivity_mm2_per_s": 0.52, "isochoric_heat_capacity_MJ_per_m3_K": 1.45, "heat_carriers": {"median_free_path_nm": 12, "median_speed_km_per_s": 1.9, "median_lifetime_ps": 6.3, "percent_of_heat_capacity_that_carries_half_the_heat": 0.73}, "frequency_below_which_heat_is_carried_cm-1": {"50%": 29, "90%": 80}, "percent_of_heat_by_frequency_cm-1": {"0 to 20": 28, "20 to 40": 44, "40 to 60": 13, "60 to 80": 5, "80 to 100": 3, "100 to 120": 1, "120 to 140": 1, "140 to 160": 1, "over 160": 5}, "percent_of_heat_by_branch": {"1": 30, "2": 25, "3": 24, "4": 3, "5": 1, "6": 1, "7 to 42": 15}, "modes_that_carry_the_most_heat": [{"branch": 3, "at": "q = (1/3, 0, 1/9)", "equivalent_wavevectors": 4, "frequency_cm-1": 29, "speed_km_per_s": 3.4, "lifetime_ps": 11, "percent_of_heat": 3.2}, {"branch": 3, "at": "q = (1/3, 1/9, 0)", "equivalent_wavevectors": 4, "frequency_cm-1": 29, "speed_km_per_s": 3.3, "lifetime_ps": 11, "percent_of_heat": 3.2}, {"branch": 3, "at": "q = (1/3, 1/9, 1/9)", "equivalent_wavevectors": 8, "frequency_cm-1": 32, "speed_km_per_s": 2.9, "lifetime_ps": 9.0, "percent_of_heat": 3.1}, {"branch": 3, "at": "q = (1/3, 0, 0)", "equivalent_wavevectors": 2, "frequency_cm-1": 28, "speed_km_per_s": 3.8, "lifetime_ps": 11, "percent_of_heat": 2.8}, {"branch": 1, "at": "q = (1/3, 0, 0)", "equivalent_wavevectors": 2, "frequency_cm-1": 8, "speed_km_per_s": 1.1, "lifetime_ps": 130, "percent_of_heat": 2.4}, {"branch": 2, "at": "q = (1/3, 0, 0)", "equivalent_wavevectors": 2, "frequency_cm-1": 8, "speed_km_per_s": 1.1, "lifetime_ps": 120, "percent_of_heat": 2.4}, {"branch": 1, "at": "q = (0, 1/9, 1/9)", "equivalent_wavevectors": 4, "frequency_cm-1": 9, "speed_km_per_s": 1.4, "lifetime_ps": 48, "percent_of_heat": 2.0}, {"branch": 1, "at": "q = (0, 0, 1/9)", "equivalent_wavevectors": 2, "frequency_cm-1": 6, "speed_km_per_s": 1.2, "lifetime_ps": 110, "percent_of_heat": 1.9}], "heat_capacity_weighted_anharmonic_linewidth_percent_of_frequency": 7.5, "cubic_forces_at_classical_thermal_displacements_percent_of_harmonic": 24, "four_phonon_percent_of_heat_carrying_phonons_scattering": 16, "tunnelling_percent_of_conductivity": 19}, "structure": {"cell": {"a": 15.575, "b": 7.033, "c": 7.034}, "sites": [["Rb", "8d", 0.3603, 0, 0], ["Cu", "4a", 0, 0, 0], ["Cl", "8d", 0.1518, 0, 0], ["Cl", "8f", 0, 0.2285, 0.2285]], "relaxed_in": "r²SCAN+rVV10", "starting_structure": "a measured one from the Crystallography Open Database"}, "ground_state": {"method": "r²SCAN+rVV10", "program": "dft", "energy_above_hull_meV_per_atom": 0, "magnetic_order": "ferromagnetic", "kind_of_order_is_decided_in_this_method": false}, "notes_on_the_results": {"notes": ["The conductivity would be 19% higher without four-phonon scattering, and unchanged in the relaxation-time approximation.", "Our own correction for the longest sound waves, which phono3py's mesh samples poorly, gives 13% of the conductivity.", "The grains' walls are taken to scatter every phonon. The conductivity in grains includes 0.14 W/(m K) of tunnelling, which was calculated again with the walls' scattering added to the modes' widths. The values by axis within one grain include tunnelling.", "Tunnelling isn't calculated again for the mean values without four-phonon scattering and with one isotope of each element, but is held at 0.14 W/(m K).", "By the fitted force constants, the lowest optical mode at Γ is 49 cm⁻¹, with 63% of its kinetic energy on Rb and 37% on Cl (20% on Cl2 and 17% on Cl1); and the lowest mode of the waves that double the cell, at the zone-boundary point q = (1, 0, 0), is 17 cm⁻¹, moving the atoms mostly along c, with 44% of its kinetic energy on Rb, 39% on Cl (20% on Cl2 and 19% on Cl1) and 17% on Cu. Under 40 cm⁻¹ the fit can be off by tens of cm⁻¹, and can hide a weak instability. A mode can be low because its atoms are heavy, so these shares needn't show which atom is held most loosely.", "At 300 K its phonons are strongly damped. Heat then also shifts their frequencies, which is left out, and can change the value by a third or more.", "A separate calculation of its harmonic spectrum, by frozen waves, found no imaginary mode at its own wavevectors.", "The remaining notes are on the crystal's structure and ground state.", "The magnetic order is undecided, since the lowest states are too close to rank with confidence."]}, "run_times": {"this_property": ["Drawing of randomly displaced supercells: 1 s on 4 vCPUs (AMD EPYC).", "r²SCAN+rVV10 single point, 104 runs (spin-polarised): from 12 s (42 atoms, 6 k-points) to 67 s (70 atoms, 12 k-points) on 16 vCPUs, summing to 47 min.", "PBEsol+U single point, 5 runs (14 atoms, spin-polarised): from 8 s (3×3×3 k-mesh, light settings) to 30 s (120 k-points) on 4 vCPUs (AMD EPYC), summing to 83 s.", "PBEsol+U single point (14 atoms, 192 k-points, spin-polarised): 16 s on 16 vCPUs (AMD EPYC).", "PBEsol+U search for the lowest filling of the orbitals, 2 runs (14 atoms, 6 k-points, spin-polarised, light settings): 9 to 40 s each on 4 vCPUs (AMD EPYC).", "PBEsol+U relaxation (14 atoms, 48 k-points, spin-polarised, 5 steps): 8 s on 16 vCPUs (AMD EPYC).", "PBEsol+U single point with band energies, 3 runs (14 atoms, 120 k-points, spin-polarised): from 15 s (bands at 37 k-points) to 17 s (bands at 63 k-points) on 16 vCPUs (AMD EPYC), summing to 48 s.", "PBEsol+U DFPT permittivity and Born charges with their ground state (14 atoms, 72 k-points, further k-points of its own for the field's response, spin-polarised): 46 s on 16 vCPUs (AMD EPYC).", "phono3py and FourPhonon, phonon Boltzmann transport with three-phonon scattering and randomly sampled four-phonon processes, after a fit of force constants to given forces (14 atoms, 486 three-phonon q-points): 4.3 min on 16 vCPUs (AMD EPYC).", "Together these used 14 vCPU-hours."]}}